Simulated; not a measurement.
{"formula": "UI2Cl", "space_group": "Cmcm", "property": "electric field gradients and quadrupole couplings", "method": {"name": "r²SCAN+rVV10", "program": "dft", "known_error": "In our tests on 74 crystals, none a known magnet or with a U, 83 quadrupole couplings lay typically 10% from the measured ones, but small ones can be far off, and in four salts with nearly degenerate d orbitals Fe's Mössbauer splittings were mostly 1.6 to 3 times too large."}, "notes": ["The gradients are for atoms at rest. Vzz is the tensor's principal value of largest size. A coupling is the size of eQVzz/h, for the isotope's tabulated quadrupole moment Q (Stone, IAEA, INDC(NDS)-0833, 2021).", "Spin–orbit coupling is left out, which can move the gradients at and beside U and I. In our tests it moved some heavy elements' by next to nothing, and Bi's in Bi₂Se₃ by over half.", "The gradients are those of the magnetic state, whose order, uneven filling of the orbitals or slight distortion can give a site a gradient or an asymmetry that the structure's symmetry forbids. Where it makes a site's atoms differ, the largest is given. An NQR line leaves out the hyperfine field of that order, which would split it.", "The remaining notes are on the crystal's structure and ground state.", "A partly filled 5f shell has several states in r²SCAN, and a calculation can end in one that is up to 0.1 eV per atom above the lowest, with another gap and another ranking of the magnetic orders.", "The ground state's moments on uranium are the spins alone, without the orbital moments that spin–orbit coupling brings. The real moments on uranium, and their order, may be quite different, or they may vanish.", "r²SCAN puts the filled 5f levels of uranium too high and the empty ones too low, so the real gap may be much wider than r²SCAN's, as it was by 1.5 to 2 eV in our tests of three dioxides.", "The ground state's two gaps alone don't show whether spin–orbit coupling has inverted the bands.", "r²SCAN+rVV10 can choose the wrong magnetic order, or give one to a crystal that really has none."], "caution": "The crystal's structure or ground state is in some doubt; see the notes after the results.", "structure": {"cell": {"a": 4.184, "b": 13.682, "c": 9.779}, "sites": [["U", "4c", 0, 0.2384, 0.25], ["I", "8f", 0, 0.137, 0.562], ["Cl", "4c", 0, 0.6054, 0.25]], "relaxed_in": "r²SCAN+rVV10", "starting_structure": "a calculated one from the Alexandria database"}, "values": {"sites": {"U": {"Vzz_1e21_V_per_m2": null}, "I": {"Vzz_1e21_V_per_m2": 9.55, "asymmetry": 0.78, "isotope": "127I", "quadrupole_coupling_size_MHz": 159, "highest_NQR_line_MHz": 43.6}, "Cl": {"Vzz_1e21_V_per_m2": -4.99, "asymmetry": 0.27, "Vzz_axis": "along c", "isotope": "35Cl", "quadrupole_coupling_size_MHz": 9.87, "highest_NQR_line_MHz": 4.99}}}, "ground_state": {"method": "r²SCAN+rVV10", "program": "dft", "energy_above_hull_meV_per_atom": 16, "magnetic_order": "ferromagnetic", "kind_of_order_is_decided_in_this_method": false}, "notes_on_the_results": {"notes": ["In 10²¹ V/m², Vzz comes out as +15.9 (asymmetry 0.72) at U. That isn't given as a value, since the f shell may be partly filled, and this calculation can't be relied on for which of its orbitals are filled.", "By Löwdin's projections, Cl's p orbital along the axis of Vzz holds 1.85 electrons, and the two across it 1.76 each on average. These counts move charge from anions to cations, so they compare only between sites with like neighbours, and to about 0.03 electron. In our tests an imbalance of under 0.2 electron followed the gradient poorly.", "The remaining notes are on the crystal's structure and ground state.", "The magnetic order is undecided, since the lowest states are too close to rank with confidence.", "The gap depends on the order: in r²SCAN+rVV10 and on the same k-points, another state, with opposed spins and no net moment, has a gap that is 0.11 eV wider."]}, "run_times": {"this_property": ["r²SCAN+rVV10 single point with electric field gradients (8 atoms, 192 k-points, spin-polarised): 62 s on 16 vCPUs (Intel Xeon).", "r²SCAN+rVV10 single point (8 atoms, 192 k-points, spin-polarised): 68 s on 16 vCPUs (Intel Xeon).", "Together these used 35 vCPU-minutes."]}}